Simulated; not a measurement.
{"formula": "AgBSe2", "space_group": "Pna2_1", "property": "effective masses", "method": {"name": "r²SCAN without spin–orbit coupling or phonons, as the bare bands' conductivity masses, averaged over each edge's carriers at 300 K", "program": "The DFT code and BoltzTraP2 26.3.1", "known_error": "In our tests against HSE06 with spin–orbit coupling, r²SCAN's mean masses were 8% off for the electrons of 12 semiconductors and 13% off for the holes of nine, which were mostly too light."}, "notes": ["A carrier's mass is the harmonic mean over directions.", "The distance to the next band is the least at one k-point, among the states within 0.1 eV of the edge.", "The remaining notes are on the crystal's structure and ground state.", "r²SCAN puts Cu's and Ag's filled d levels too high, so such a compound's gap is typically 0.6 to 1.1 eV too narrow, and can close."], "caution": "The crystal's structure or ground state is in some doubt; see the notes after the results.", "values": {"electron_mass_mₑ": 0.18, "electron_masses_by_direction_mₑ": {"along c": 0.14, "along b": 0.2, "along a": 0.2}, "electron_density_of_states_mass_mₑ": 0.17, "effective_density_of_conduction_states_at_300_K_per_cm3": 1.8e+18, "conduction_bottom_at": "Γ", "distance_to_the_next_conduction_band_eV": 0.38, "hole_mass_mₑ": 0.48, "hole_masses_by_direction_mₑ": {"along a": 0.21, "along b": 1.2, "along c": 1.6}, "hole_density_of_states_mass_mₑ": 0.75, "effective_density_of_valence_states_at_300_K_per_cm3": 1.6e+19, "valence_top_at": "Γ", "distance_to_the_next_valence_band_eV": 0.13}, "structure": {"cell": {"a": 6.213, "b": 8.016, "c": 6.216}, "sites": [["Ag", "4a", 0.0788, 0.1184, 0], ["B", "4a", 0.0525, 0.6249, 0.006], ["Se", "4a", 0.0318, 0.5908, 0.6674], ["Se", "4a", 0.1209, 0.1633, 0.5877]], "relaxed_in": "r²SCAN", "starting_structure": "a calculated one from the Alexandria database"}, "ground_state": {"method": "r²SCAN", "program": "dft", "energy_above_hull_meV_per_atom": 71, "magnetic_order": "none"}, "notes_on_the_results": {"notes": ["The remaining notes are on the crystal's structure and ground state.", "Another structure of this formula, one built by analogy with a form of CuBSe₂, in space group I-42d, lies 17 meV per atom below the crystal."]}, "run_times": {"this_property": ["r²SCAN single point with band energies, 6 runs (16 atoms, 36 k-points): from 17 s (bands at 45 k-points) to 90 s (bands at 256 k-points) on 16 vCPUs (Intel Xeon), summing to 5.7 min.", "BoltzTraP2, band interpolation and Boltzmann transport (16 atoms, 6 bands, 745 irreducible k-points): 18 s on 4 vCPUs (Intel Xeon).", "Together these used 93 vCPU-minutes."]}}